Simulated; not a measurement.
{"formula": "CuIn3As2Se2", "space_group": "P-4m2", "property": "orbital make-up of the electronic states", "method": {"name": "r²SCAN+rVV10, with Löwdin's projections of the states", "program": "our DFT code", "known_error": "In our tests on 61 crystals, our DFT code and VASP agreed within 0.05 eV on a centre and 1 point on a share nine times in ten, but another choice of orbitals often changes a share by 10 to 60% of itself, and typically moves a centre by 0.1 eV, or by 0.3 for an early metal's d and 0.7 for a metal's p."}, "notes": ["Our DFT code projects the states on free atoms' orbitals, made orthogonal by Löwdin's method, and our own script averages over energy, so counts and shares are approximate.", "A shell's centre is the mean energy of the middle 80% of its filled states, over all its element's atoms, and its marks are the means around their 10% and 90% points. Its count includes its share of the bonds, so a formally empty shell has one too.", "Energies are from the Fermi level, and states are counted down to −12 eV, or −17 for In 5s, In 5p, As 4s, As 4p and Se 4p. A shell may have gaps between its marks, so its centre is a mean and needn't be a level. Weight in a distant band can pull a mark far out, and the centre too.", "Densities of states are of both spins, and are converged to about 5%, except beside narrow peaks and in dips. Those at the Fermi level are averaged over about 0.1 eV, so beside a steep edge they take in its tail.", "The rest of the states lies in shells that aren't named, such as most elements' outer s, or in no orbital, as between the atoms. Most metals' empty p shells aren't projected on, so their neighbours' counts and shares take in part of that weight.", "These states are calculated without spin–orbit coupling, which would split In 5p and Se 4p.", "The remaining notes are on the crystal's structure and ground state.", "r²SCAN+rVV10 puts Cu's and Ag's filled d levels too high, so such a compound's gap is typically 0.6 to 1.1 eV too narrow, and can close."], "caution": "Some of these results are doubtful; see the notes after them.", "values": {"filled_shells": {"Cu 3d": {"electrons_per_atom": 9.8, "centre_eV": -1.6, "lower_mark_eV": -3.4, "upper_mark_eV": -0.6}, "In 5s": {"electrons_per_atom": 1.0, "centre_eV": -6.38, "lower_mark_eV": -11.9, "upper_mark_eV": -3.4}, "In 5p": {"electrons_per_atom": 1.6, "centre_eV": null, "lower_mark_eV": null, "upper_mark_eV": -1.7}, "As 4s": {"electrons_per_atom": 1.5, "centre_eV": -11.11, "lower_mark_eV": -13.0, "upper_mark_eV": -7.5}, "As 4p": {"electrons_per_atom": 3.8, "centre_eV": -3.1, "lower_mark_eV": -6.1, "upper_mark_eV": -1.4}, "Se 4p": {"electrons_per_atom": 4.6, "centre_eV": -3.5, "lower_mark_eV": -5.7, "upper_mark_eV": -0.9}}, "states_at_the_fermi_level_per_eV_per_atom": 0.004, "mean_states_per_eV_per_atom_in_ranges_from_the_fermi_level": {"−1.5 to 0 eV": 0.65, "−0.3 to 0 eV": 0.3, "0 to 0.3 eV": 0.002, "0 to 1.5 eV": 0.057}, "shares_at_the_fermi_level_percent": {"Cu 3d": 42, "Se 4p": 35, "As 4p": 17, "In 5p": 2, "In 5s": 1, "the rest": 3}, "states_at_the_fermi_level_per_eV_per_atom_of_its_element": {"Cu 3d": 0.013, "In 5s": 0.0, "In 5p": 0.0, "As 4s": 0.0, "As 4p": 0.003, "Se 4p": 0.005}}, "structure": {"cell": {"a": 4.224, "c": 11.731}, "sites": [["Cu", "1a", 0, 0, 0], ["In", "1d", 0, 0, 0.5], ["In", "2f", 0.5, 0.5, 0.2365], ["As", "2g", 0, 0.5, 0.3678], ["Se", "2g", 0, 0.5, 0.8974]], "relaxed_in": "r²SCAN+rVV10", "starting_structure": "a calculated one from the Materials Project"}, "ground_state": {"method": "r²SCAN+rVV10", "program": "our DFT code", "energy_above_hull_meV_per_atom": 8, "magnetic_order": "none"}, "notes_on_the_results": {"notes": ["Part of In 5p lies far down, among the s bands, which pull its lower mark down to −12.3 eV, and can pull its centre too, which comes out at −4.93 eV, so neither is given as a value.", "Averaged over about 0.1 eV, the curve that gives the ranges' means has 0.073 at its own Fermi level, so the figures at the Fermi level depend much on how the states are smeared and sampled.", "Within 1.5 eV of the Fermi level the density of states, per eV and atom and averaged over about 0.1 eV, is highest (1.67) at the lower end of that range. Unaveraged, it is under 0.002, as in a gap or a very light band, from about +0.02 to +0.37 eV."]}, "run_times": {"this_property": ["Our DFT code, r²SCAN+rVV10 single point with density of states (8 atoms, 243 k-points, 1,536-point k-mesh for the density of states): 26 s on 16 vCPUs (AMD EPYC)."]}}